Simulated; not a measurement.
{"formula": "Co2PtSn4", "space_group": "R-3m", "property": "electric field gradients and quadrupole couplings", "method": {"name": "r²SCAN", "program": "dft", "known_error": "These runs use the DFT code's usual PAW data, as the ground state did."}, "notes": ["The gradients are for atoms at rest. Vzz is the tensor's principal value of largest size. A coupling is the size of eQVzz/h, for the isotope's tabulated quadrupole moment Q (Stone, IAEA, INDC(NDS)-0833, 2021). A site's number counts its element's sites in the structure's order.", "Spin–orbit coupling is left out, which can move the gradients at and beside Pt and Sn. In our tests it moved some heavy elements' by next to nothing, and Bi's in Bi₂Se₃ by over half.", "We haven't compared a gradient at Pt with measurement, so the known error doesn't cover it.", "The gradients are those of the magnetic state, whose order, uneven filling of the orbitals or slight distortion can give a site a gradient or an asymmetry that the structure's symmetry forbids. Where it makes a site's atoms differ, the largest is given. An NQR line leaves out the hyperfine field of that order, which would split it.", "The remaining notes are on the crystal's structure and ground state.", "r²SCAN puts the magnetic metals Cr, Fe and Co too low in energy beside many of their compounds, so one that has been made can seem unstable, most of all where that element is among its competing phases. r²SCAN puts grey tin, the reference for Sn, about 0.1 eV per atom too far below white tin, the metal (against the real difference in Mehl et al., arXiv:2010.07168). So a metal's formation energy can be about 0.1 eV too high for each Sn atom, as our fit to measured intermetallics also finds, with a wide scatter. That changes its energy above the hull only where elemental Sn is a competing phase."], "caution": "Some of these results are doubtful; see the notes after them.", "structure": {"cell": {"a": 4.098, "c": 27.235}, "sites": [["Co", "6c", 0, 0, 0.0975], ["Pt", "3a", 0, 0, 0], ["Sn", "6c", 0, 0, 0.199], ["Sn", "6c", 0, 0, 0.3845]], "relaxed_in": "r²SCAN", "starting_structure": "a calculated one from the Alexandria database"}, "values": {"sites": {"Co": {"Vzz_1e21_V_per_m2": -3.55, "asymmetry": 0.38, "isotope": "59Co", "quadrupole_coupling_size_MHz": 36.1, "highest_NQR_line_MHz": 7.62}, "Pt": {"Vzz_1e21_V_per_m2": -27.3, "asymmetry": 0.08, "Vzz_axis": "along c (towards a neighbouring Co)"}, "Sn1": {"Vzz_1e21_V_per_m2": 1.24, "asymmetry": 0.9}, "Sn2": {"Vzz_1e21_V_per_m2": 9.92, "asymmetry": 0.12}}}, "ground_state": {"method": "r²SCAN", "program": "dft", "energy_above_hull_meV_per_atom": 88, "magnetic_order": "antiferromagnetic", "kind_of_order_is_decided_in_this_method": false}, "notes_on_the_results": {"notes": ["By Löwdin's projections in the DFT code, Pt's d orbitals hold 9.05 electrons, and dxy + dx²−y² − (dxz + dyz)/2 − dz² is +0.06, with z along the axis of Vzz. These counts move charge from anions to cations, so they compare only between sites with like neighbours, and to about 0.03 electron. A positive imbalance makes Vzz more positive, but uneven p orbitals, which aren't counted, often outweigh it.", "The gradient at Pt is what is left of large parts that cancel.", "At Co, Sn1 and Sn2, a coarser mesh of k-points may change the gradient by up to a quarter, or by 0.04 × 10²¹ V/m² where it is small.", "Where the asymmetry is near 1, Vzz's sign and axis say little.", "The remaining notes are on the crystal's structure and ground state.", "The magnetic order is undecided, since the lowest states are too close to rank with confidence. Only some starts reach its moments, and DFT often gives such a metal moments that the real one lacks, so this one's may not be real.", "In its magnetic order, a distortion strains the crystal by up to 0.2%, which is averaged out in the structure that is given."]}, "run_times": {"this_property": ["r²SCAN single point with electric field gradients (14 atoms, 700 k-points, spin-polarised): 1.9 min on 16 vCPUs (Intel Xeon).", "r²SCAN single point with electric field gradients on a coarser k-mesh as a check (14 atoms, 320 k-points, spin-polarised): 88 s on 16 vCPUs (Intel Xeon).", "r²SCAN single point (14 atoms, 392 k-points, spin-polarised): 71 s on 16 vCPUs (AMD EPYC).", "Together these used 73 vCPU-minutes."]}}